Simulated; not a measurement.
{"defect": "Sr in place of Al", "place": "2.4 Å from the electrode's outer plane at interface 1", "stack": "amorphous Al₂O₃ between Mo(110) electrodes with 6.2 more O per nm²", "series": ["Sr in place of the oxide's cation, in a stack of amorphous Al₂O₃ between Mo(110) electrodes with 6.2 more O per nm², by its depth", "Impurities in place of the oxide's cation at interface 1, in a stack of amorphous Al₂O₃ between Mo(110) electrodes with 6.2 more O per nm², by the element", "Sr in place of the oxide's cation at the interface, for amorphous Al₂O₃ between electrodes, by the electrode"], "model": "The clean cell has 259 atoms and an area of 112 Å², with sides of 10.3 and 10.9 Å. It repeats the electrode and the oxide with no vacuum, so it's a shorted capacitor with two interfaces, whose outer planes of metal are 19.3 Å apart. The electrode is 5 atomic planes of bcc Mo(110). It has r²SCAN's lattice. The oxide has 7 O atoms beyond its formula for each interface. So thin a glass lies partly in layers along the electrodes. The learned potential PET-MAD melted the oxide and cooled it over 19 ps to its bulk's density, with springs that kept the electrode whole and the layers from mixing. r²SCAN took one of 3 such stacks, in which less space charge was frozen than in the lowest, tried 14 local disturbances on it (none of the last round lowered it by over 0.06 eV), and relaxed its atoms and period. It is one model, and a real interface has many structures. A barrier comes from a straight line through the oxide's inner potentials, extended towards the metal, though in a glass they can bend. ", "method": "Plane-wave PAW DFT, with waves that fade out about a cutoff of 510 eV and end at 561, a shifted 2×2×1 k-mesh and 0.2 eV of Gaussian smearing, extrapolated to none. The meta-GGA r²SCAN relaxed all the atoms. The screened hybrid HSE06, the meta-GGA LAK and the GGA PBEsol are single points on its structures. Each functional's last run had a search for lower electronic states, and a free spin unless a note says otherwise. A hybrid gives the oxide the widest gap of these, and is the least suited to the metal. The learned potential PET-MAD relaxed 13 starts at this site. r²SCAN relaxed 4 of the resulting forms. Before r²SCAN's lowest form was chosen, another learned potential relaxed 64 distortions of the best so far, and r²SCAN relaxed 1 of the new forms that it gave. The lattice is the clean stack's. Every formation energy includes r²SCAN's step to a 4×4×1 mesh, which is −0.03 eV. The oxide's band edges are its bulk's in the same functional, lined up by the potential at its inner atoms. A glass's lie in the tails of its bands. The cell is neutral, so any charge on the defect comes from the electrodes, whose Fermi level sets it. Every value is for this cell's 8.9 × 10¹³ defects per cm², with no correction to a lone defect. Inside the oxide that density favours smaller charges, lowers a positive defect's levels and raises a negative one's. No value has vibrations or temperature.", "known_errors": "Against 10 measured barriers for electrons, in stacks with stoichiometric interfaces, HSE06 was 1.34 eV off on average (42% of their size), mostly too low. That failed our check, as it did no better between like cases than predicting no change. Against 8 measured barriers for electrons, in stacks with oxidised interfaces, HSE06 was 0.80 eV off on average (25% of their size), mostly too low. That failed our check, as it did no better between like cases than predicting no change. A defect's shift of the barrier had the measured sign in 9 of 9 cases in HSE06, as a median over sites, though 7 of those medians were under 0.1 eV. No formation energy or size of a shift was checked. Where this model's barriers differ from a real gate's, a defect inside the oxide can take another charge there, and its energy differs by about its charge times that. In r²SCAN, doubling the cell's area (at one k-point) lowered the formation energies of charged defects inside the oxide by 0.07 to 0.21 eV in HfO₂ (four cases, averaging 3.5% of their mean size) and by 0.4 to 0.5 eV in SiO₂ (three, 23%). It moved two in amorphous Al₂O₃ by −0.1 and +0.7 eV, the second of which had rebuilt the small cell's glass, and two at an interface by up to 0.06 eV. A harder search, from other random starts, agreed within 0.02 eV in 22 of 23 sampled cases, and lowered one O vacancy in a glass by 1.4 eV (23%). Both used only PET-MAD. Further starts from another learned potential lowered 5 of 50 cases by over 0.1 eV, by a median of 0.4 eV (19%) and up to 4.8, and the method says whether this case had those. No search annealed, so a lower form can still be missed, above all in a glass.", "conventions": "A formation energy exchanges atoms with fcc Sr and fcc Al. A solid element has its r²SCAN structure and no spin, and a hybrid's energy for a metal is a doubtful zero. Edges and peaks count from the Fermi level, and the near atoms' places from the defect, with z rising through the oxide from interface 1 to 2. The barrier runs from the Fermi level to the oxide's conduction edge. The bands' shift fades towards a far electrode because the two are shorted. The barrier's shift follows that of the bands back to the nearer interface, and a positive one raises the electrode's effective work function. A peak is one in the density of Kohn–Sham states on the oxide's atoms near the defect, between −5 and +2.8 eV, and isn't a charge transition level. An orbital of both spins that lay wholly on those atoms would count as two states.", "the_site_in_the_clean_stack_in_r²SCAN": [{"atom": "Al113", "bonds_angstrom": ["O 1.80", "O 1.83", "O 1.84", "O 1.88", "O 2.05"], "bader_charge": 2.56}], "formation_energy_eV": {"HSE06": 1.68, "LAK": 1.9, "r²SCAN": 1.64, "PBEsol": 1.31}, "electron_barrier_of_the_clean_interface_eV": {"HSE06": 1.79, "LAK": 1.5, "r²SCAN": 1.46, "PBEsol": 1.01}, "shift_of_that_barrier_eV": {"HSE06": 0.34, "LAK": 0.33, "r²SCAN": 0.33, "PBEsol": 0.3}, "agreement_of_the_functionals": {"formation_energy": "the same sign in all, with a spread of 0.59 eV, or 36% of its mean size", "shift_of_the_barrier": "the same sign in all, with a spread of 0.04 eV, or 12% of its mean size"}, "relaxed_structure": {"r²SCAN": {"bonds_angstrom": {"Sr260": {"O97": 2.23, "O214": 2.27, "O227": 2.31, "O251": 2.36, "O150": 2.6, "Mo80": 3.4}}, "broken_bonds_angstrom": {"Mo80–O165": 2.93, "O147–Al217": 2.95}, "largest_move_of_a_host_atom_angstrom": {"within 5 Å": 0.79, "beyond": 0.24}, "near_atoms_angstrom": {"Sr260": [0.0, 0.0, 0.0], "O97": [0.39, 1.99, 0.92], "O214": [0.7, -1.44, 1.6], "O227": [-1.88, -0.82, 1.06], "O251": [1.94, -0.31, -1.32], "O150": [-0.43, -2.19, -1.32], "Mo67": [1.03, 0.94, -2.67], "Al222": [-0.96, -1.99, 2.14], "Al225": [-3.04, 0.34, 0.61], "O247": [-2.9, 0.52, -1.19], "O168": [2.81, 0.51, 1.47], "Mo71": [-1.53, -1.13, -2.64], "Al226": [2.28, -1.06, 2.18], "Mo70": [1.27, -1.9, -2.49], "Al142": [1.96, 2.17, 1.71], "Mo80": [-1.58, 1.62, -2.53], "O147": [-2.76, 2.01, 1.09]}}}, "other_minima_without_the_electronic_search": {"r²SCAN": [{"eV_higher": 0.14, "bonded_to": "seven O"}]}, "electrons": {"HSE06": {"oxide_edges_nearest_the_defect_in_the_clean_stack_eV": {"valence": -3.65, "conduction": 1.79}, "those_edges_as_the_layer_of_defects_shifts_them_eV": {"valence": -3.4, "conduction": 2.03}, "peaks_that_it_adds_in_that_gap": "none found", "bader_electrons_gained_by_the_electrode": -0.38, "bader_charges": {"Sr260": 1.52, "O97": -1.68, "O214": -1.66, "O227": -1.66, "O251": -1.2, "O150": -1.18, "Mo80": 0.16}, "their_changes_from_the_clean_stack": {"O97": 0.06, "O214": 0.05, "O227": 0.05, "O251": 0.17, "O150": 0.12, "Mo80": -0.08}, "spin_on_the_near_atoms_muB": 0.0, "shift_of_the_oxide's_bands_eV_by_distance_from_that_interface": {"4 Å": 0.25, "7 Å": 0.2, "10 Å": 0.1, "13 Å": 0.05, "16 Å": -0.01}}, "LAK": {"oxide_edges_nearest_the_defect_in_the_clean_stack_eV": {"valence": -2.98, "conduction": 1.5}, "those_edges_as_the_layer_of_defects_shifts_them_eV": {"valence": -2.74, "conduction": 1.74}, "peaks_that_it_adds_in_that_gap": "none found", "bader_electrons_gained_by_the_electrode": -0.41, "bader_charges": {"Sr260": 1.53, "O97": -1.69, "O214": -1.67, "O227": -1.67, "O251": -1.22, "O150": -1.2, "Mo80": 0.12}, "their_changes_from_the_clean_stack": {"O97": 0.05, "O214": 0.06, "O227": 0.05, "O251": 0.17, "O150": 0.12, "Mo80": -0.09}, "spin_on_the_near_atoms_muB": 0.0, "shift_of_the_oxide's_bands_eV_by_distance_from_that_interface": {"4 Å": 0.24, "7 Å": 0.19, "10 Å": 0.09, "13 Å": 0.04, "16 Å": -0.01}}, "r²SCAN": {"oxide_edges_nearest_the_defect_in_the_clean_stack_eV": {"valence": -2.92, "conduction": 1.46}, "those_edges_as_the_layer_of_defects_shifts_them_eV": {"valence": -2.68, "conduction": 1.69}, "peaks_that_it_adds_in_that_gap": "none found", "bader_electrons_gained_by_the_electrode": -0.38, "bader_charges": {"Sr260": 1.52, "O97": -1.68, "O214": -1.66, "O227": -1.66, "O251": -1.18, "O150": -1.16, "Mo80": 0.15}, "their_changes_from_the_clean_stack": {"O97": 0.06, "O214": 0.06, "O227": 0.06, "O251": 0.17, "O150": 0.13, "Mo80": -0.09}, "spin_on_the_near_atoms_muB": 0.0, "shift_of_the_oxide's_bands_eV_by_distance_from_that_interface": {"4 Å": 0.24, "7 Å": 0.19, "10 Å": 0.09, "13 Å": 0.04, "16 Å": -0.01}}, "PBEsol": {"oxide_edges_nearest_the_defect_in_the_clean_stack_eV": {"valence": -2.6, "conduction": 1.01}, "those_edges_as_the_layer_of_defects_shifts_them_eV": {"valence": -2.39, "conduction": 1.23}, "peaks_that_it_adds_in_that_gap": "none found", "bader_electrons_gained_by_the_electrode": -0.33, "bader_charges": {"Sr260": 1.47, "O97": -1.63, "O214": -1.61, "O227": -1.61, "O251": -1.13, "O150": -1.11, "Mo80": 0.17}, "their_changes_from_the_clean_stack": {"O97": 0.06, "O214": 0.06, "O227": 0.06, "O251": 0.18, "O150": 0.13, "Mo80": -0.08}, "spin_on_the_near_atoms_muB": 0.0, "shift_of_the_oxide's_bands_eV_by_distance_from_that_interface": {"4 Å": 0.22, "7 Å": 0.17, "10 Å": 0.08, "13 Å": 0.04, "16 Å": -0.01}}}, "run_times": ["search of the defect's forms with the learned potential PET-MAD (259 atoms): 410 s on 16 vCPUs (AMD EPYC).", "relaxation with r²SCAN, 6 runs (259 atoms): 69 to 484 s each on 16 vCPUs (AMD EPYC, AMD EPYC 9755, Intel Xeon).", "single point with r²SCAN, 4 runs (259 atoms): 315 to 1,449 s each on 16 vCPUs (AMD EPYC, Intel Xeon, Intel Xeon Platinum 8488C).", "relaxations with a learned potential, and not DFT (259 atoms): 14 s on one shared H100.", "single point with HSE06 (259 atoms): 155 s on one H200.", "run in the DFT code that needed a larger machine (259 atoms): 3,213 s on 32 vCPUs (AMD EPYC).", "single point with HSE06 (259 atoms): 191 s on one H100.", "single point with LAK, 2 runs (259 atoms): 894 to 2,922 s each on 16 vCPUs (AMD EPYC, AMD EPYC 9755).", "single point with PBEsol, 2 runs (259 atoms): 379 to 761 s each on 16 vCPUs (AMD EPYC, Intel Xeon)."]}